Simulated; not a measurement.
{"material": "amorphous As₂₈Ge₁₈Se₅₄", "family": "selector and phase-change alloys", "design": {"base": "Se", "second": "As", "second_percent": 28, "third": "Ge", "third_percent": 18, "fourth": null, "fourth_percent": 0}, "nominal_atomic_percent": {"As": 28.0, "Ge": 18.0, "Se": 54.0}, "method": "One cell of this glass, which learned potentials quenched from the melt and DFT then relaxed. One cell's values scatter about the glass's. The melts were cooled under a load, which was chosen to bring six trial glasses near their measured densities. So fast a quench leaves more disorder than a real glass has, and the composition may really crystallise or unmix. VASP then calculated the cells in r²SCAN+rVV10 at one k-point, without spin. A cell counts as relaxed if no force is over 0.15 eV/Å. A learned potential proposes how the ions follow a strain or a field, and directions in which it slides are pinned. That can leave one cell's modulus a fifth too high. The moduli are Voigt's averages, an upper bound. Neighbours are counted within 0.4 Å of the sum of their covalent radii but not across four-membered rings, and their means are over the atoms. The mean bond length averages each kind of bond's median. The formation energy is from the elements' crystals and molecules, whose runs had their own cutoff and k-meshes, with no correction. The electrons' responses are plain r²SCAN's. The spectrum is of independent electrons on a finer mesh, with the empty bands raised by HSE06's shift. Tauc's line is fitted where α is 100,000 to 400,000 per cm. The index is at 1550 nm, from that spectrum alone. The index leaves out the defects' absorption, below the Tauc gap or under 0.25 eV in r²SCAN. A nearly gapless cell's index can be a fifth from the others'.", "check_against_measurements": {"summary": "Against measurements on chalcogenide films and glasses, this method's mean error, and its root-mean-square error in a change, were: density 3% low and 4% (32 cases, and 1 with no value); Young's modulus 14% low and 20% (32 cases); index 7% high and 11% (18 cases); dielectric constant κ 4% high and 24% (8 cases, and 2 with no value); Tauc gap 22% low and 29% (27 cases). Over amorphous materials of all sorts, they were 1% high and 2% for 50 bond lengths, and 1% high and 13% for 53 coordination numbers. Between like materials the Tauc gap did no better than predicting no change. There were too few cases to judge dielectric constant κ. No formation energy or thermal conductivity was compared.", "properties": {"density": {"bar": "met", "least_change_taken_as_resolved": "10%"}, "Young's modulus": {"bar": "missed, with an error in a change of 20%, against a bar of 13% and 44% for predicting no change", "least_change_taken_as_resolved": "22%"}, "refractive index": {"bar": "missed, with an error in a change of 11%, against a bar of 3.5% and 22% for predicting no change", "least_change_taken_as_resolved": "13%"}, "mean bond length": {"bar": "missed, with an error in a change of 2.7% among films, against a bar of 2% and 22% for predicting no change", "least_change_taken_as_resolved": "4%"}, "mean coordination number": {"bar": "missed, with an error in a change of 13% (15% among films), against a bar of 10% and 69% for predicting no change", "least_change_taken_as_resolved": "17%"}}, "failed": {"Tauc gap, between like materials": "an error in a change of 29%, against a bar of 9% and 24% for predicting no change"}}, "atoms_in_the_cell": {"As": 28, "Ge": 18, "Se": 54}, "density_g_per_cm3": 4.476, "youngs_modulus_gpa": 18.034, "mean_coordination": 2.66, "mean_bond_length_angstrom": 2.426, "formation_energy_ev_per_atom": -0.104, "static_dielectric_constant": 10.785, "refractive_index": 2.835, "tauc_gap_ev": 1.401, "bulk_modulus_gpa": 13.992, "shear_modulus_gpa": 7.016, "electronic_dielectric_constant": 7.704, "hse06_gap_between_levels_at_gamma_ev": 1.64, "failures": [], "structure_from_the_learned_potential": {"cubic_cell_side_angstrom": 14.222, "positions_angstrom": {"As": [[6.549, 3.049, 0.528], [12.77, 0.312, 12.439], [1.691, 10.106, 5.549], [13.871, 12.285, 7.286], [11.415, 9.341, 4.043], [10.881, 3.287, 3.685], [3.193, 11.35, 4.043], [0.69, 3.111, 14.185], [6.694, 9.096, 11.897], [10.406, 0.154, 13.216], [6.373, 3.772, 7.258], [3.527, 9.614, 2.292], [6.705, 3.679, 11.235], [11.366, 3.838, 7.507], [2.486, 11.427, 0.84], [12.674, 3.362, 5.421], [5.178, 9.349, 7.543], [2.054, 11.591, 7.513], [5.546, 10.98, 13.096], [13.101, 5.69, 4.61], [9.197, 3.236, 10.909], [6.26, 5.195, 9.292], [10.94, 9.985, 6.389], [13.241, 0.565, 1.968], [12.285, 9.662, 12.0], [4.025, 2.892, 0.825], [14.218, 3.201, 11.727], [12.978, 12.586, 10.908]], "Ge": [[6.589, 1.832, 3.32], [11.107, 7.444, 10.238], [0.638, 4.808, 2.967], [7.506, 8.188, 1.046], [8.791, 6.218, 12.994], [0.575, 9.733, 11.454], [2.925, 3.007, 4.411], [9.256, 2.707, 5.494], [0.841, 9.612, 0.701], [3.635, 2.114, 11.976], [3.204, 4.762, 7.393], [6.379, 12.048, 10.148], [11.587, 11.733, 0.955], [12.028, 12.922, 4.666], [3.8, 9.503, 9.627], [5.496, 11.745, 6.856], [14.107, 5.271, 8.9], [7.888, 9.648, 4.395]], "Se": [[12.363, 6.795, 8.299], [6.982, 13.142, 8.14], [13.575, 13.202, 0.065], [8.787, 8.943, 6.48], [6.817, 12.885, 12.308], [1.801, 8.495, 13.065], [8.316, 4.771, 6.29], [5.071, 5.461, 6.115], [7.701, 0.949, 5.173], [1.488, 8.833, 9.419], [3.613, 8.655, 5.898], [12.282, 7.254, 12.252], [2.801, 2.526, 6.73], [1.03, 12.08, 11.557], [6.419, 11.535, 4.616], [4.28, 1.258, 3.447], [4.734, 7.949, 11.176], [4.02, 11.74, 10.437], [10.379, 1.64, 7.293], [1.629, 1.687, 10.768], [2.902, 5.286, 3.689], [9.445, 0.8, 11.063], [9.606, 10.442, 2.911], [5.544, 1.691, 10.586], [1.685, 12.698, 2.704], [13.368, 3.054, 8.595], [0.909, 2.435, 3.304], [11.054, 0.056, 2.937], [9.761, 4.034, 13.159], [6.799, 10.471, 0.934], [7.515, 10.028, 9.875], [0.85, 5.382, 11.057], [1.472, 8.336, 2.595], [13.125, 10.989, 3.802], [8.847, 6.67, 10.6], [13.88, 14.05, 5.648], [7.051, 7.658, 3.343], [6.557, 6.372, 13.94], [11.131, 9.738, 9.798], [0.422, 5.384, 0.641], [6.941, 4.076, 2.706], [3.69, 0.789, 13.95], [1.263, 6.079, 7.111], [7.233, 0.846, 1.279], [10.948, 5.705, 3.535], [3.597, 4.237, 12.994], [12.716, 9.452, 0.572], [10.317, 12.312, 6.173], [12.604, 2.507, 0.755], [9.736, 7.865, 0.203], [3.888, 4.916, 9.632], [3.603, 13.229, 6.661], [10.166, 11.999, 13.125], [13.391, 13.928, 8.969]]}}, "structure_relaxed_by_dft": {"cubic_cell_side_angstrom": 14.17, "positions_angstrom": {"As": [[6.466, 2.878, 0.467], [12.73, 0.27, 12.392], [1.742, 10.046, 5.599], [13.86, 12.22, 7.292], [11.368, 9.26, 3.998], [10.81, 3.301, 3.603], [3.179, 11.349, 4.089], [0.694, 3.181, 14.103], [6.7, 9.085, 11.905], [10.35, 0.182, 13.144], [6.393, 3.754, 7.224], [3.482, 9.523, 2.389], [6.703, 3.788, 11.133], [11.311, 3.783, 7.575], [2.447, 11.324, 0.877], [12.58, 3.443, 5.38], [5.27, 9.349, 7.566], [2.118, 11.543, 7.557], [5.44, 10.976, 13.028], [12.941, 5.8, 4.587], [9.216, 3.31, 10.864], [6.228, 5.275, 9.166], [10.966, 9.907, 6.346], [13.186, 0.581, 1.917], [12.326, 9.592, 11.94], [3.964, 2.831, 0.902], [14.147, 3.237, 11.648], [12.929, 12.441, 10.891]], "Ge": [[6.552, 1.783, 3.302], [11.025, 7.368, 10.182], [0.562, 4.933, 2.948], [7.421, 8.131, 1.097], [8.763, 6.196, 13.002], [0.667, 9.591, 11.453], [2.864, 3.05, 4.347], [9.24, 2.691, 5.441], [0.854, 9.486, 0.762], [3.62, 2.157, 11.933], [3.188, 4.766, 7.283], [6.38, 12.091, 10.141], [11.518, 11.672, 0.929], [12.032, 12.85, 4.616], [3.833, 9.479, 9.594], [5.583, 11.741, 6.859], [14.069, 5.244, 8.812], [7.867, 9.593, 4.414]], "Se": [[12.273, 6.728, 8.227], [7.08, 13.151, 8.145], [13.551, 13.103, 0.062], [8.8, 8.904, 6.504], [6.719, 12.931, 12.313], [1.957, 8.443, 13.095], [8.381, 4.764, 6.304], [5.072, 5.377, 5.966], [7.569, 1.008, 5.25], [1.552, 8.742, 9.369], [3.69, 8.624, 5.902], [12.155, 7.177, 12.229], [2.807, 2.509, 6.655], [1.041, 11.958, 11.567], [6.505, 11.568, 4.633], [4.198, 1.285, 3.347], [4.757, 7.91, 11.148], [4.016, 11.725, 10.457], [10.393, 1.562, 7.202], [1.639, 1.725, 10.685], [2.869, 5.338, 3.636], [9.536, 0.874, 10.95], [9.544, 10.369, 2.872], [5.569, 1.773, 10.55], [1.661, 12.686, 2.72], [13.375, 2.993, 8.543], [0.814, 2.53, 3.258], [11.016, 0.028, 2.888], [9.735, 4.013, 13.171], [6.564, 10.366, 1.003], [7.484, 10.038, 9.875], [0.881, 5.378, 10.97], [1.341, 8.261, 2.725], [13.095, 10.903, 3.719], [8.765, 6.584, 10.584], [13.881, 13.968, 5.644], [6.933, 7.625, 3.397], [6.522, 6.3, 13.941], [10.991, 9.657, 9.766], [0.301, 5.433, 0.596], [7.003, 3.992, 2.583], [3.571, 0.77, 13.883], [1.213, 6.049, 6.962], [7.159, 0.687, 1.302], [10.818, 5.723, 3.435], [3.57, 4.254, 12.98], [12.699, 9.399, 0.457], [10.363, 12.246, 6.178], [12.529, 2.49, 0.651], [9.665, 7.876, 0.255], [3.852, 4.949, 9.535], [3.671, 13.215, 6.753], [10.088, 11.965, 13.062], [13.365, 13.841, 8.99]]}}, "run_times": ["melt and quench on a learned NEP in LAMMPS, and an anneal on PET-MAD-S 1.6, 6 runs (100 atoms): 688 to 1,019 s each on 4 vCPUs (AMD EPYC, Intel Xeon).", "r²SCAN+rVV10 relaxation in VASP, 6 runs (100 atoms): 370 to 2,076 s each on 16 vCPUs (AMD EPYC, Intel Xeon).", "r²SCAN response to a field in VASP, 3 runs (100 atoms): 1,728 to 2,047 s each on 16 vCPUs (AMD EPYC).", "r²SCAN+rVV10 force constants in VASP, 3 runs (100 atoms): 396 to 624 s each on 16 vCPUs (AMD EPYC, Intel Xeon).", "r²SCAN+rVV10 elastic constants in VASP, 6 runs (100 atoms): 707 to 1,153 s each on 16 vCPUs (AMD EPYC, Intel Xeon).", "HSE06 levels in VASP, 4 runs (100 atoms): 138 to 233 s each on 16 vCPUs (AMD EPYC, Intel Xeon).", "r²SCAN optical spectrum in VASP, 4 runs (100 atoms): 378 to 617 s each on 16 vCPUs (AMD EPYC, Intel Xeon).", "r²SCAN response to a field in VASP, with no result: 5,989 s on 16 vCPUs (AMD EPYC)."]}